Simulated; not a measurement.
{"formula": "MgMn2AlGe2", "space_group": "P4mm", "property": "Bader charges", "method": {"name": "r²SCAN, with Bader's analysis of the density", "program": "our DFT code", "known_error": "In our tests on over 100 crystals, our DFT code's and VASP's mean charges of an element differed by 0.01 e in the median, and by about 0.3 e at most, in perchlorates, where our DFT code's match a calculation with all the electrons."}, "notes": ["Sites are numbered by element in the order of the structure's list, and are given only where an element's atoms differ by 0.05 e or more.", "A Bader charge is not an oxidation state: in a salt it's usually smaller, and in an alloy it also counts how the atoms share the space.", "Our own script averages the atoms' charges, and gives any maximum of the density on a bond between two like atoms of a non-metal or metalloid to those atoms.", "Electrons between the atoms, as in an electride, count as an atom's unless the density has a maximum there.", "The remaining notes are on the crystal's structure and ground state.", "r²SCAN can give a metal moments that are too large, or that the real one lacks, and can choose the wrong order.", "r²SCAN's large moments on Mn made several metals' volumes over 5% too large in our tests."], "structure": {"cell": {"a": 3.994, "c": 6.269}, "sites": [["Mg", "1a", 0, 0, 0], ["Mn", "2c", 0.5, 0, 0.3301], ["Al", "1b", 0.5, 0.5, 0.6461], ["Ge", "1a", 0, 0, 0.5843], ["Ge", "1b", 0.5, 0.5, 0.0661]], "relaxed_in": "r²SCAN", "starting_structure": "a calculated one from the Open Quantum Materials Database"}, "values": {"mean_charges_e": {"Mg": 1.59, "Mn": 0.25, "Al": 1.17, "Ge": -1.62}, "charges_of_unlike_sites_e": {"Ge1": -1.52, "Ge2": -1.72}, "mean_basin_volumes_Å3": {"Mg": 6.2, "Mn": 13.7, "Al": 11.9, "Ge": 27.2}}, "ground_state": {"method": "r²SCAN", "program": "our DFT code", "energy_above_hull_meV_per_atom": 59, "magnetic_order": "antiferromagnetic"}, "run_times": {"this_property": ["Our DFT code, r²SCAN single point with Bader charges (6 atoms, 968 k-points, spin-polarised): 34 s on 16 vCPUs (AMD EPYC)."]}}